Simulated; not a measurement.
{"formula": "NaNO2", "space_group": "Imm2", "property": "the electronic and static permittivities, Born charges and optical vibrations at Γ", "method": {"name": "the dielectric response, starting from the crystal as relaxed in PBE", "program": "our DFT code", "run_in": "PBE", "as_run": ["Our DFT code calculated the response to a field and the vibrations at Γ by perturbation theory in PBE, for the relaxed crystal."], "by_quantity": ["birefringence: PBE, of the electrons alone, at long wavelengths; in size", "refractive index: PBE, of the electrons alone, at long wavelengths"], "in_general": "Perturbation theory gives the electronic permittivity and, except in most magnets, the Born charges. Where it can't take the ground state's functional, another stands in. Harmonic vibrations give the ions' part. Against measurements, r²SCAN's electronic permittivity was typically 5% off (HSE06's 2%), at worst 31% high or 66% low, and the top frequency 3%. Across 120 crystals, r²SCAN's static permittivity was typically 4% off below 20, and 21% above. Our DFT code gives the electrons' response and force constants. A repeat uses VASP. Our own scripts take slopes where runs give only forces or Berry phases, impose symmetry and sum rules, find the modes, and apply Gonze and Lee's formulas."}, "notes": ["Our DFT code calculated the response to a field and the vibrations at Γ by perturbation theory in PBE, for the relaxed crystal."], "structure": {"cell": {"a": 3.66, "b": 5.475, "c": 5.617}, "sites": [["Na", "2a", 0, 0, 0], ["N", "2a", 0, 0, 0.4622], ["O", "4d", 0, 0.1945, 0.5843]], "relaxed_in": "PBE", "starting_structure": "a measured one from the Crystallography Open Database"}, "values": {"electronic_permittivity": 2.2, "static_permittivity": 5.5, "refractive_index": 1.482, "birefringence": 0.294, "lowest_optical_vibration_at_Γ_in_cm⁻¹": 118, "highest_vibration_at_Γ_without_the_longitudinal_shift_in_cm⁻¹": 1314, "highest_vibration_at_Γ_with_the_longitudinal_shift_in_cm⁻¹": 1324}, "notes_on_the_results": {"notes": ["Electronic permittivity ε∞, with the ions held: 1.81 along a, 2.68 along b and 2.10 along c, with a mean of 2.20. Well below the gap and above the vibrations, the mean gives a refractive index of 1.482, and the birefringence is 0.294.", "Born charges in e, as means over directions: Na +1.12, N +0.86 (principal values −0.13, +0.13 and +2.57), O −0.99 (principal values −2.03, −0.48 and −0.46). For a shift and a field along c they are +1.09, +0.13 and −0.61.", "Static permittivity, with the ions free and the cell held: 5.18 along a, 7.24 along b and 4.02 along c, with a mean of 5.48. Of the 3.28 that the ions add to the mean, 1.07 comes from the vibration at 132 cm⁻¹ (kinetic energy 65% Na, 21% N and 14% O), 0.73 from that at 150 cm⁻¹ (50% O, 34% Na and 16% N) and 0.63 from that at 191 cm⁻¹ (67% Na and 24% O). The polar vibrations' mean frequency, weighted by what each adds and taken over inverse squares, is 157 cm⁻¹.", "Optical vibrations at Γ, without the longitudinal shift, in cm⁻¹: 118, 132*, 150*, 172*, 191*, 251*, 809*, 1195*, 1314*. Those marked * are infrared-active. The lowest one's kinetic energy is 100% O, and the highest one's 53% N and 47% O. With the field that a long polar wave brings, the highest frequency in any direction is 1324 cm⁻¹, and that vibration's kinetic energy is 60% N and 39% O."]}, "run_times": {"this_calculation": ["Our DFT code, PBE DFPT Γ-point phonons, permittivity and Born charges with their ground state (4 atoms, 256 k-points, 512-point k-mesh for the field's response in a reduced basis): 59 s on 4 vCPUs (Intel Xeon)."]}}